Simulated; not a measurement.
{"formula": "MnB2", "space_group": "P6/mmm", "property": "sound speeds, the Debye temperature, and rough estimates of the thermal conductivity", "method": {"name": "Christoffel's equation for sound, starting from the crystal as relaxed in AM05", "program": "VASP 6.6.1", "run_in": "AM05", "by_quantity": ["Debye temperature, longitudinal speed of sound, transverse speed of sound: AM05, from the elastic constants"], "in_general": "The elastic constants, from strained cells in the ground state's own method, give the speeds and the Debye temperature. Cahill's model gives the conductivity of a glass, and Slack's formula a rough one for the crystal, with no scattering calculated and the anharmonicity guessed from Poisson's ratio. In our test on 51 measured crystals, with r²SCAN's elastic constants, Slack's was typically off by a factor of 2.6, either way. The ground state's own program gives the stresses. Our own scripts fit the elastic constants to them, and apply the published formulas."}, "structure": {"cell": {"a": 2.985, "c": 2.864}, "sites": [["Mn", "1a", 0, 0, 0], ["B", "2d", "1/3", "2/3", 0.5]], "relaxed_in": "AM05", "starting_structure": "a measured one from the Crystallography Open Database"}, "values": {"longitudinal_sound_speed_of_a_polycrystal_in_km/s": 9.42, "shear_sound_speed_of_a_polycrystal_in_km/s": 5.66, "Debye_mean_of_the_sound_speeds_in_km/s": 6.2, "highest_sound_speed_in_any_direction_in_km/s": 10.35, "lowest_sound_speed_in_any_direction_in_km/s": 5.22, "acoustic_impedance_of_a_polycrystal_in_MRayl": 54.2, "Debye_temperature_from_the_elastic_constants_in_K": 949, "least_lattice_thermal_conductivity_at_300_K_by_Cahill's_model_in_W/(m_K)": 1.87, "lattice_thermal_conductivity_at_300_K_by_Slack's_formula_in_W/(m_K)": null}, "notes_on_the_results": {"notes": ["Sound, from the elastic constants by VASP's AM05: in a polycrystal 9.42 km/s lengthwise and 5.66 in shear, from a bulk modulus of 265 GPa, a shear modulus of 184 GPa and a density of 5.75 g/cm³. Its acoustic impedance is 54.2 MRayl.", "The three waves' speeds in km/s are 10.35, 6.42 and 5.32 along a; 7.87, 5.32 and 5.32 along c. Over all directions they range from 5.22 to 10.35.", "Debye temperature: 949 K, from a mean speed of 6.20 km/s, which is over the single crystal's directions and weights the slowest waves most.", "Cahill's model gives 1.87 W/(m K) at 300 K for the conductivity that its lattice would have as a glass, which is roughly the least that it could have.", "In AM05 it is a metal, whose electrons carry and scatter heat, so Slack's estimate is left out."]}, "run_times": {"this_calculation": ["The learned potential PET-OMat, finite-difference Hessian to precondition DFT's relaxation, 5 runs (6 atoms): 1 to 8 s each on 4 vCPUs (Intel Xeon), summing to 18 s.", "VASP, AM05 relaxation in a fixed cell for the elastic constants, 5 runs (6 atoms, 6,348 k-points, spin-polarised): from 1.8 min (1 step) to 23 min (2 steps) on 16 vCPUs (AMD EPYC), summing to 51 min.", "Together these used 14 vCPU-hours."]}}